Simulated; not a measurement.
{"material": "amorphous SiO₂/largely crystalline HfO₂ with an oxide layer of 50% Ag and 50% Ge", "family": "dipole layers between amorphous silica and largely crystalline hafnia", "design": {"dopant": "Ag", "codopant": "Ge", "share": 50}, "added_cations_1e14_per_cm2": {"Ag": 3.63, "Ge": 3.63}, "method": "Learned potentials made this structure. NEP89 quenched the two films, and PET-MAD relaxed them, and then, with every mass set to 25 u, melted the middle of the stack at 5000 K, held it at 3200 K for 4.5 ps, cooled it to 1400 K in 9 ps and then to 100 K, and relaxed it. r²SCAN at 500 eV (PAW, Γ point, dipole correction) then relaxed it for up to 12 steps, towards 0.12 eV/Å. Atoms tagged 0 stayed where the potentials put them, and those tagged 2 moved as one body. The undoped stacks' and crystalline oxides' values were calculated beforehand in the DFT code, with the same PAW files. A threshold shift is the vacuum step of a blank, which is the same stack with a layer of HfO₂, less this stack's.", "check_against_measurements": "This method missed its check: for six elements, differences between mean shifts were 0.32 V off, where 0.25 was allowed and predicting no change gives 0.44. That supports a large change's direction, and not its size. The other quantities are unchecked. No measured shift was compared for Ag. No measured shift was compared for Ge.", "limits": "There is no silicon channel, gate metal or fixed charge, and the layer was put at the interface by hand. The potentials have no explicit long-range electrostatics. PET-MAD's energies favour large dipoles more than r²SCAN's do, so it probably exaggerates differences between layers. The slab's free faces can set its gap. The melt's height is fixed by an assumed volume for each oxide, which the added thickness mostly repeats.", "note": "This is one small glass. Its step scatters from glass to glass by 0.6 to 1.2 V, depending on the layer, so only the mean of many is a prediction. A state's shares are as the DFT code divides it among the atoms, and another division would give other shares.", "zero_of_the_shifts": "The blank only adds HfO₂ to HfO₂, which should shift nothing, yet its vacuum step lies 0.26 ± 0.05 V from that of the stack with no layer, for an unknown cause. So the zero of these shifts is unsure by about that much, and those from the blank were mostly more negative than the measured ones.", "threshold_shift_of_all_cells_V": {"mean": -0.768, "standard_error": 0.079, "cells": 123, "mean_from_the_stack_with_no_layer": -0.512}, "r2SCAN": {"vacuum_step_hafnia_less_silica_eV": 2.273, "slab_gap_eV": 1.287, "highest_filled_state_shares": {"Si": 0.0, "O": 0.5, "Hf": 0.02, "Ag": 0.47, "Ge": 0.01}, "lowest_empty_state_shares": {"Si": 0.09, "O": 0.51, "Hf": 0.0, "Ag": 0.39, "Ge": 0.0}, "threshold_shift_V": -3.646, "largest_force_left_eV_per_angstrom": 0.079, "dopants": {"Ag": {"effective_coordination_number": 4.11, "oxygen_bond_angstrom": 2.397, "share_of_its_oxygens_on_Si": 0.69, "share_of_its_oxygens_on_Hf": 0.38}, "Ge": {"effective_coordination_number": 4.01, "oxygen_bond_angstrom": 1.764, "share_of_its_oxygens_on_Si": 0.29, "share_of_its_oxygens_on_Hf": 0.65}}, "Si_O_Si_bridges": 43, "oxygens_on_one_Si": 10, "O_O_bonds": 0}, "structure_from_the_learned_potentials": {"cell_angstrom": [10.5, 10.5, 29.0], "elements": "Si Si Si O Si O Si O O O O Si Si Si Si O O Si O Si Si O O Si O Si O O Si O O Si O Si O Si Si O Si Si Si O O O O O O O O Si O O O O Si O O O O O O O O O O O O O O O O O O Hf Hf O O O O O O O O O Hf O O O O O O O O Hf O O O Hf O Hf O O Hf O Hf Hf Hf O O O Hf O O Hf Hf O O Hf O O Hf Hf O O O Hf Hf O O Hf Hf O Hf O O O O Hf Hf O O Hf O O O O O O O O Ag O Ge Ag O Ge Ge O Ag Ge O Ag", "tags": "101111000111011101011101101001101000010001110000010101001001000001010111211112112111222122212111221211221122222222112222112121111211212112121221111111111111111111", "positions_angstrom": [[4.476, 6.248, 10.591], [4.583, 10.281, 6.266], [5.524, 6.219, 13.238], [9.688, 2.534, 11.909], [10.411, 8.874, 12.011], [8.158, 3.873, 10.269], [7.96, 3.932, 8.652], [3.571, 0.845, 5.508], [2.392, 4.998, 7.77], [5.121, 7.045, 14.581], [5.704, 6.918, 9.772], [8.509, 6.556, 12.046], [2.43, 1.911, 6.025], [2.217, 1.465, 10.99], [4.438, 3.13, 10.568], [3.135, 0.583, 9.996], [4.439, 0.126, 7.869], [2.416, 4.122, 16.248], [9.932, 1.533, 7.524], [8.535, 3.67, 11.855], [9.837, 1.151, 11.115], [4.477, 6.757, 12.104], [4.771, 2.489, 9.047], [1.754, 10.407, 13.64], [5.067, 2.374, 11.85], [3.667, 1.329, 8.67], [3.058, 6.518, 9.893], [2.744, 3.464, 5.597], [8.448, 7.494, 6.823], [9.399, 7.778, 12.606], [3.013, 10.258, 14.618], [3.612, 7.319, 6.553], [2.96, 5.448, 15.348], [7.721, 10.218, 6.084], [0.664, 5.128, 5.904], [2.115, 6.365, 8.601], [6.062, 6.389, 8.292], [9.765, 10.372, 12.072], [2.249, 4.91, 6.145], [8.604, 1.15, 8.378], [9.87, 1.815, 5.92], [4.814, 4.67, 10.525], [0.132, 8.491, 10.432], [8.69, 6.701, 10.402], [9.361, 3.34, 5.583], [0.924, 1.578, 5.456], [7.606, 2.42, 8.193], [9.434, 7.773, 8.101], [8.337, 8.736, 5.782], [9.94, 7.308, 9.548], [4.711, 6.505, 7.431], [2.78, 2.989, 10.75], [7.852, 10.403, 7.697], [0.742, 1.371, 10.315], [9.651, 4.77, 6.327], [9.295, 4.494, 7.899], [0.617, 6.221, 9.208], [6.132, 10.405, 5.739], [3.072, 6.178, 5.497], [9.114, 5.086, 12.391], [4.128, 8.732, 5.967], [7.008, 7.414, 7.517], [8.808, 6.131, 5.992], [6.715, 4.896, 8.281], [2.352, 7.602, 7.563], [1.274, 9.012, 12.875], [8.712, 0.802, 5.341], [2.678, 2.584, 15.892], [2.51, 1.845, 7.652], [8.778, 0.888, 9.937], [7.01, 6.605, 12.65], [1.619, 6.794, 18.119], [8.653, 1.68, 23.586], [0.78, 4.989, 18.646], [8.412, 10.21, 19.468], [8.406, 4.996, 16.268], [4.647, 5.259, 19.93], [8.623, 3.431, 21.631], [7.602, 2.504, 16.736], [9.751, 1.317, 19.9], [0.969, 8.666, 23.659], [4.651, 8.74, 19.667], [5.292, 2.925, 18.083], [9.964, 5.452, 20.042], [4.778, 5.168, 22.116], [8.657, 8.672, 23.595], [8.62, 10.419, 21.639], [4.337, 7.332, 17.429], [5.898, 3.422, 21.819], [3.408, 1.673, 23.598], [8.626, 6.93, 21.63], [4.162, 1.645, 20.026], [0.653, 6.924, 21.83], [3.628, 3.577, 19.46], [9.633, 6.907, 17.896], [2.152, 8.661, 19.675], [3.409, 8.663, 23.586], [7.367, 6.921, 23.212], [1.587, 2.998, 19.074], [10.033, 5.176, 22.117], [9.704, 3.484, 18.294], [1.448, 9.174, 16.605], [7.362, 3.426, 23.212], [3.374, 6.902, 21.638], [8.448, 6.766, 19.606], [2.049, 0.574, 16.332], [10.033, 8.671, 22.128], [3.368, 10.425, 21.641], [3.369, 3.412, 21.632], [3.407, 5.159, 23.592], [10.034, 1.674, 22.124], [0.966, 1.674, 23.654], [0.964, 5.174, 23.65], [7.365, 10.423, 23.22], [3.377, 10.368, 19.467], [9.446, 7.564, 15.169], [0.646, 3.424, 21.833], [2.118, 10.42, 23.229], [6.218, 8.669, 23.643], [0.647, 10.421, 21.846], [5.828, 1.275, 16.844], [3.24, 6.866, 19.427], [6.212, 5.172, 23.641], [9.444, 9.855, 17.856], [8.654, 5.18, 23.582], [9.51, 3.243, 16.429], [5.98, 8.776, 17.886], [0.674, 0.542, 14.637], [1.557, 0.378, 18.567], [2.117, 6.916, 23.222], [0.605, 8.628, 18.33], [2.181, 5.219, 20.019], [4.777, 1.673, 22.121], [7.263, 5.33, 19.087], [6.215, 1.679, 23.645], [6.664, 0.282, 18.534], [9.802, 8.624, 20.036], [4.785, 8.667, 22.119], [6.721, 4.234, 17.594], [5.892, 10.423, 21.835], [0.212, 1.626, 16.885], [2.117, 3.42, 23.22], [5.899, 6.918, 21.821], [4.004, 0.263, 17.457], [2.179, 0.972, 12.475], [7.444, 3.098, 12.872], [7.293, 8.446, 19.396], [0.778, 4.417, 16.369], [5.572, 1.992, 14.801], [7.056, 7.337, 16.964], [0.827, 3.41, 8.946], [5.55, 4.979, 16.267], [5.772, 2.954, 13.409], [4.979, 9.383, 14.662], [5.29, 4.646, 13.468], [4.424, 6.233, 16.046], [8.61, 6.778, 16.411], [3.036, 4.546, 17.689], [9.295, 9.851, 15.564], [0.382, 1.804, 18.681], [6.371, 9.928, 16.225], [1.218, 7.198, 15.391]]}, "structure_after_r2SCAN": {"cell_angstrom": [10.5, 10.5, 29.0], "elements": "Si Si Si O Si O Si O O O O Si Si Si Si O O Si O Si Si O O Si O Si O O Si O O Si O Si O Si Si O Si Si Si O O O O O O O O Si O O O O Si O O O O O O O O O O O O O O O O O O Hf Hf O O O O O O O O O Hf O O O O O O O O Hf O O O Hf O Hf O O Hf O Hf Hf Hf O O O Hf O O Hf Hf O O Hf O O Hf Hf O O O Hf Hf O O Hf Hf O Hf O O O O Hf Hf O O Hf O O O O O O O O Ag O Ge Ag O Ge Ge O Ag Ge O Ag", "tags": "101111000111011101011101101001101000010001110000010101001001000001010111211112112111222122212111221211221122222222112222112121111211212112121221111111111111111111", "positions_angstrom": [[4.481, 6.253, 10.603], [4.583, 10.281, 6.266], [5.576, 6.222, 13.238], [9.768, 2.582, 11.851], [10.462, 8.904, 12.008], [8.216, 3.898, 10.242], [7.96, 3.932, 8.652], [3.571, 0.845, 5.508], [2.392, 4.998, 7.77], [5.262, 7.043, 14.585], [5.692, 6.931, 9.757], [8.549, 6.583, 12.044], [2.43, 1.911, 6.025], [2.253, 1.448, 10.994], [4.46, 3.134, 10.574], [3.156, 0.565, 9.986], [4.439, 0.126, 7.869], [2.717, 4.06, 16.229], [9.932, 1.533, 7.524], [8.598, 3.703, 11.833], [9.882, 1.165, 11.11], [4.5, 6.754, 12.11], [4.771, 2.489, 9.047], [1.879, 10.375, 13.641], [5.106, 2.387, 11.836], [3.667, 1.329, 8.67], [3.056, 6.516, 9.89], [2.744, 3.464, 5.597], [8.448, 7.494, 6.823], [9.419, 7.825, 12.569], [3.19, 10.195, 14.53], [3.612, 7.319, 6.553], [3.254, 5.384, 15.327], [7.721, 10.218, 6.084], [0.664, 5.128, 5.904], [2.115, 6.365, 8.601], [6.062, 6.389, 8.292], [9.802, 10.395, 12.064], [2.249, 4.91, 6.145], [8.604, 1.15, 8.378], [9.87, 1.815, 5.92], [4.808, 4.679, 10.474], [0.156, 8.518, 10.409], [8.706, 6.716, 10.388], [9.361, 3.34, 5.583], [0.924, 1.578, 5.456], [7.606, 2.42, 8.193], [9.434, 7.773, 8.101], [8.337, 8.736, 5.782], [9.949, 7.332, 9.558], [4.711, 6.505, 7.431], [2.797, 2.978, 10.726], [7.852, 10.403, 7.697], [0.783, 1.358, 10.295], [9.651, 4.77, 6.327], [9.295, 4.494, 7.899], [0.613, 6.227, 9.194], [6.132, 10.405, 5.739], [3.072, 6.178, 5.497], [9.188, 5.118, 12.353], [4.128, 8.732, 5.967], [7.008, 7.414, 7.517], [8.808, 6.131, 5.992], [6.715, 4.896, 8.281], [2.352, 7.602, 7.563], [1.358, 9.031, 12.795], [8.712, 0.802, 5.341], [2.955, 2.536, 15.808], [2.51, 1.845, 7.652], [8.815, 0.907, 9.929], [7.042, 6.602, 12.586], [1.943, 6.753, 18.114], [8.992, 1.653, 23.582], [1.112, 4.943, 18.645], [8.738, 10.173, 19.474], [8.751, 4.94, 16.265], [4.983, 5.235, 19.91], [8.961, 3.404, 21.628], [7.911, 2.467, 16.689], [10.081, 1.283, 19.901], [1.307, 8.639, 23.656], [4.992, 8.721, 19.623], [5.641, 2.916, 18.078], [10.306, 5.429, 20.022], [5.116, 5.142, 22.112], [8.995, 8.646, 23.592], [8.959, 10.393, 21.636], [4.657, 7.263, 17.435], [6.236, 3.395, 21.816], [3.746, 1.646, 23.594], [8.964, 6.904, 21.626], [4.505, 1.615, 20.008], [0.991, 6.898, 21.827], [3.971, 3.548, 19.462], [9.934, 6.922, 17.867], [2.486, 8.628, 19.675], [3.747, 8.637, 23.582], [7.705, 6.895, 23.208], [1.931, 2.961, 19.051], [10.372, 5.15, 22.113], [10.016, 3.433, 18.303], [1.741, 9.146, 16.595], [7.7, 3.399, 23.208], [3.712, 6.875, 21.634], [8.795, 6.738, 19.61], [2.359, 0.536, 16.348], [10.372, 8.645, 22.125], [3.706, 10.398, 21.637], [3.707, 3.386, 21.628], [3.745, 5.133, 23.588], [10.372, 1.647, 22.12], [1.305, 1.648, 23.65], [1.302, 5.147, 23.646], [7.703, 10.397, 23.216], [3.713, 10.339, 19.477], [9.793, 7.421, 15.086], [0.984, 3.397, 21.83], [2.456, 10.393, 23.226], [6.556, 8.643, 23.64], [0.985, 10.394, 21.842], [6.16, 1.247, 16.898], [3.565, 6.837, 19.443], [6.551, 5.146, 23.638], [9.782, 9.858, 17.869], [8.992, 5.154, 23.579], [9.836, 3.176, 16.448], [6.316, 8.706, 17.844], [0.826, 0.506, 14.646], [1.886, 0.337, 18.584], [2.455, 6.889, 23.219], [0.934, 8.598, 18.343], [2.527, 5.172, 19.996], [5.115, 1.647, 22.118], [7.591, 5.355, 19.008], [6.553, 1.652, 23.641], [6.987, 0.244, 18.51], [10.128, 8.594, 20.025], [5.123, 8.641, 22.116], [7.058, 4.223, 17.546], [6.231, 10.396, 21.832], [0.568, 1.592, 16.898], [2.456, 3.393, 23.217], [6.237, 6.891, 21.817], [4.277, 0.28, 17.43], [2.234, 0.984, 12.475], [7.495, 3.105, 12.786], [7.639, 8.403, 19.328], [1.092, 4.362, 16.377], [5.774, 1.949, 14.765], [7.37, 7.323, 16.831], [0.791, 3.517, 9.152], [5.895, 4.94, 16.177], [5.851, 2.952, 13.409], [5.225, 9.488, 14.634], [5.354, 4.639, 13.389], [4.701, 6.154, 16.069], [8.942, 6.727, 16.38], [3.398, 4.478, 17.642], [9.58, 9.712, 15.596], [0.717, 1.763, 18.691], [6.638, 9.9, 16.2], [1.551, 7.112, 15.459]]}, "run_times": ["melt and quench of 2 cells with the learned potential PET-MAD, 64 runs (162 atoms): 2,078 to 6,622 s each on 4 vCPUs (AMD EPYC, Intel Xeon).", "r²SCAN relaxation, 127 runs (162 atoms): 109 to 910 s each on 16 vCPUs (AMD EPYC, Intel Xeon).", "HSE06 single point, 3 runs (162 atoms): 580 to 706 s each on 16 vCPUs (AMD EPYC)."]}